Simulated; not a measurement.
{"formula": "ScIrPdGa", "space_group": "I-4m2", "property": "relaxed structure and formation energy", "method": {"name": "r²SCAN", "program": "our DFT code", "known_error": "On alloys and other crystals with few anions or none in our tests, it missed measured formation enthalpies by 0.05 eV per atom and volumes by 1.5% on average. Its competing phases and elements may have used any of our builds. Put on one zero, their energies agreed within 0.13 meV per atom in nine of ten, but about one magnetic run in fifty ended in another state."}, "notes": ["A learned potential took the relaxation's first steps, and DFT finished it. No distortion of lower symmetry was looked for, except any that an order of spins or orbitals brings, so the crystal may be unstable against one.", "The values with spin–orbit coupling rest on a further run, with no atom moved. All the others leave it out. In our tests on six compounds, our DFT code and VASP differed by 0.01 eV per atom on average in the coupling's effect on the formation energy.", "The hull is built from a list of measured and predicted phases of these elements, in the same method. Most of those were relaxed by a learned potential and then loosely by DFT, which in a few left the potential's cell as it was.", "In our tests the cohesive energies of 22 transition metals missed by 0.4 eV per atom on average, and a compound carries its elements' errors in proportion.", "The states at the Fermi level are averaged over about 0.1 eV.", "The formation energy is relative to hcp Sc (ferromagnetic in r²SCAN, unlike the real metal; the moments lower that metal by about 40 meV per Sc atom), fcc Ir, fcc Pd (ferromagnetic in r²SCAN, unlike the real metal; the moments lower that metal by about 10 meV per Pd atom) and α-Ga.", "Our list of phases has no other structure of this formula, so none was compared."], "values": {"formation_energy_eV_per_atom": -0.868, "energy_above_hull_meV_per_atom": 21, "cohesive_energy_eV_per_atom": 5.39, "band_gap_eV": 0.0, "states_at_fermi_level_per_eV_per_atom": 0.25, "unenhanced_sommerfeld_coefficient_mJ_per_K2_per_mol_of_atoms": 0.6, "density_g_per_cm3": 11.13, "volume_Å3_per_atom": 15.42, "magnetic_order": "none", "formation_energy_with_spin_orbit_eV_per_atom": -0.854, "band_gap_with_spin_orbit_eV": 0.0, "states_at_fermi_level_with_spin_orbit_per_eV_per_atom": 0.26, "dimensions_of_bonding": 3, "is_polar": false, "nearest_neighbours_Å": {"Ir–Ga": 2.73, "Sc–Ir": 2.73, "Sc–Pd": 2.73}, "neighbours": {"Sc": "4 Ir at 2.73 Å, 4 Pd at 2.73 Å and 4 Ga at 2.96 Å [cuboctahedron]", "Ir": "4 Sc at 2.73 Å, 4 Ga at 2.73 Å and 4 Pd at 2.96 Å [cuboctahedron]", "Pd": "4 Sc at 2.73 Å, 4 Ga at 2.73 Å and 4 Ir at 2.96 Å [cuboctahedron]", "Ga": "4 Ir at 2.73 Å, 4 Pd at 2.73 Å and 4 Sc at 2.96 Å [cuboctahedron]"}, "lowest_mixture_of_other_formulas": [{"formula": "ScPd3Ga2", "space_group": "P6_3/mmc", "share_of_atoms": 0.5, "formation_energy_eV_per_atom": -0.824, "structure_is_by_analogy": true}, {"formula": "ScIr2Ga", "space_group": "Fm-3m", "share_of_atoms": 0.333, "formation_energy_eV_per_atom": -0.872, "structure_is_from": "the Materials Project"}, {"formula": "ScIr", "space_group": "Pm-3m", "share_of_atoms": 0.167, "formation_energy_eV_per_atom": -1.122, "structure_is_from": "the Materials Project"}], "energy_above_that_mixture_meV_per_atom": 21}, "structure": {"cell": {"a": 4.188, "c": 7.033}, "sites": [["Sc", "2a", 0, 0, 0], ["Ir", "2c", 0, 0.5, 0.25], ["Pd", "2d", 0, 0.5, 0.75], ["Ga", "2b", 0, 0, 0.5]], "relaxed_in": "r²SCAN", "before_relaxation": {"source": "a calculated one from the Alexandria database", "space_group": "I-4m2", "cell": {"a": 4.225, "c": 7.081}, "sites": [["Sc", "2a", 0, 0, 0], ["Ir", "2c", 0, 0.5, 0.25], ["Pd", "2d", 0, 0.5, 0.75], ["Ga", "2b", 0, 0, 0.5]]}}, "notes_on_the_results": {"notes": ["No lower state came from starting with parallel spins."]}, "run_times": {"relaxation_and_ground_state": ["The learned potential PET-MAD, first guess at the structure, which DFT may not use (4 atoms): 11 s on 4 vCPUs (AMD EPYC).", "Our DFT code, r²SCAN single point, 4 runs (4 atoms): from 7 s (600 k-points, light settings) to 10 s (600 k-points, spin-polarised, light settings) on 4 vCPUs (AMD EPYC), summing to 35 s.", "Our DFT code, r²SCAN relaxation (4 atoms, 600 k-points, 7 steps): 17 s on 4 vCPUs (AMD EPYC).", "Our DFT code, r²SCAN relaxation (4 atoms, 3,456 k-points, 5 steps): 15 s on 16 vCPUs (AMD EPYC).", "Our DFT code, r²SCAN single point with band energies (4 atoms, 800 k-points, bands at 301 k-points): 18 s on 4 vCPUs (AMD EPYC).", "Our DFT code, r²SCAN single point with density of states (4 atoms, 14×14×14 k-mesh): 21 s on 4 vCPUs (AMD EPYC).", "Our DFT code, r²SCAN+SOC single point with density of states (4 atoms, 14×14×14 k-mesh): 21 s on 16 vCPUs (AMD EPYC).", "Together these used 16 vCPU-minutes."]}}